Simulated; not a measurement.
{"film": "amorphous In–Ga–Zn oxide (In:Ga:Zn = 3:1:1)", "defect": "an oxygen vacancy", "series": "Oxygen vacancies in amorphous In–Ga–Zn oxide (In:Ga:Zn = 3:1:1), from site to site", "method": "Plane-wave PAW DFT in our DFT code, at the one k-point (¼, ¼, ¼) and at the film's own fixed lattice. r²SCAN found the structures, with the middle of a smooth cutoff at 330 eV in the searches and then at 540 eV. HSE06, DD-PBE0 and HISS are single points at those structures, at 510 eV. DD-PBE0 has 1/ε∞ = 0.26 of exact exchange, by the film's calculated ε∞, and HISS is a double range-separated hybrid. An even number of electrons was relaxed without spin, and then tested for a lower magnetic state in r²SCAN, but in the hybrids only at saddles with a narrow gap. \"HSE06, relaxed\" is no single point, but has each structure converged again in HSE06. At each charge DFT relaxed starting structures about the site, and for a full shell that stayed there a learned potential proposed more. The lowest form at the site was taken, which needn't be the lowest in the cell. Where hops were searched, it then settled, step by step, into any lower minimum that it reaches with its electrons kept, either over less than 0.2 eV or, if that minimum is no hop away, by a way no higher than its lowest hop. Values are for the settled form unless they say otherwise. A vacancy lies at that O site of the perfect film which is left over when all O are matched to those by the least movement, so it can move while trapped electrons stay on some of the same metals. An ionised one often settles at another site, and its main level then includes that move. Annealing, which wasn't done, would let an ionised one find lower sites and the glass close up further about it, and so raise its levels. A formation energy has the Fermi level at the conduction edge, counts O from ½O₂ and H from ½H₂ at rest, and has Kumagai and Oba's correction for a charge's images. A level (q/q′) is the Fermi level at which those charges tie. Levels are counted from the same method's conduction edge in the perfect cell, with its atoms at rest, so a negative one is in the gap and a positive one in the band. That edge is at Γ, from a 2×2×2 mesh. Electrons that spread over more than a quarter of the atoms are the band's, and give no value. Atoms' shares and charges, lengths and harmonic wavenumbers are r²SCAN's. A free energy adds the ideal gas and three modes for each atom that comes or goes, and no other change in the film's vibrations or edges. To see whether the glass itself had relaxed, each full shell's form was undone, with any missing O put back in the best of up to 25 holes. A form one hop away wasn't, and may include such a gain. It's the end of one of the lowest few hops, and others may end lower. In, Ga and Zn count as bonded to O within 2.65, 2.35 and 2.5 Å, and to H within 2.45, 2.2 and 2.25. A bond to O is broken or made if it passes that by 0.15 Å on both sides. Coordinates are in Å from the O, the vacant site, the H or the middle of two H.", "film's_making": "The film is modelled by 8 cubic, periodic and stoichiometric cells of 168 atoms, with no surface and no hydrogen of their own. A learned potential cooled each from a melt, at 10 K/ps from 1,900 to 700 K, at no pressure. r²SCAN relaxed the cells to zero pressure, though a cube keeps a shear stress of about 1 GPa, and aged them: it put a vacancy (neutral, and +2) or a proton at each O, or a hydride beside each metal atom, relaxed, undid that and relaxed again, and kept any form that was over 0.04 eV lower with no O–O or metal–metal bond. A wider search can still find lower ones. A sputtered or ALD film isn't made so, and its structure may differ.", "known_errors": "At 34 sites r²SCAN's search was repeated with twice the effort and another seed. Of their 60 forms, 49 kept their energy within 0.05 eV. Seven came out lower, by up to 0.4 eV (about 30% of r²SCAN's gap), and four higher, by up to 0.75. Forms in five compositions were relaxed again in cells eight times as large, in r²SCAN at the lower cutoff and with no new search. Some bare vacancies then gave their electrons to the band, and fell by 0.4 to 1.5 eV (30% of r²SCAN's gap or more), so the small cell can hold forms that a film wouldn't. They were all three neutral ones whose filled level lay within 0.3 eV of the conduction edge, three of 13 from there to 0.7, and seven of nine at +1 within 0.6, but none of 13 deeper forms. With electrons kept at the defect, 39 levels moved by 0.05 eV (root mean square; 4% of that gap), and 81 formation energies by 0.06, but 20 others, in which more than five atoms move over 0.5 Å, by 0.18 (15%). At the same structures, 16 r²SCAN levels differed in VASP by 0.04 eV, and 40 formation energies by 0.07 (root mean squares; 3 and 5% of the gap). From each method's conduction edge, 29 levels lay on average 0.57 eV higher in r²SCAN than in the RPA with G₀W₀'s edge, and 0.40 higher in HSE06 (19 and 14% of G₀W₀'s gap). DD-PBE0's and HISS's differed from the RPA's by 2 and 5% of it (root mean squares), though their gaps are 17% wider. Where the ionised vacancy barely stays at its site, how far it settles depends on the search. ", "lab_check": "We found no measured thermodynamic level or formation energy of this defect in an amorphous film, so those and their trends with composition are unchecked. In crystalline ZnO, each method makes the vacancy deep, with no stable +1 charge, as is observed. Its filled level's depth there was 32% (1.0 eV) less than its absorption peak's energy in HSE06, which misses our bar of 0.8 eV, and 9 to 11% less in DD-PBE0 and HISS. With no bar set, 53 neutral vacancies' filled levels in amorphous InGaZnO₄ were compared with the mean optical depths of states in two sorts of transistor, which were put down to vacancies only by comparison with DFT. On average HSE06's were 17 and 31% too shallow, DD-PBE0's 36 and 13% too deep, and HISS's within 15%. HSE06's gap of amorphous InGaZnO₄ is 21% under measured ones, and DD-PBE0's and HISS's are 8 to 9% over.", "cell": {"atoms": "In42 Ga14 Zn14 O98", "side_Å": 13.01, "film's_density_g/cm³": 6.27}, "site": "cell 1, site 95 (In2Zn), an O that was chosen at random, apart from its cell's others", "that_O_in_the_perfect_film": {"its_metals_(and_how_many_O_each_has)": "Zn at 1.91 Å (4 O), In at 2.02 Å (6 O), In at 2.03 Å (6 O)", "Bader_charge_e": -1.26, "electron's_potential_energy_over_the_mean_at_O_eV": 0.26, "atoms_within_3.5_Å_xyz": "O 0.00 0.00 0.00; Zn -0.15 0.74 -1.76; In -0.91 -1.77 -0.32; In -0.54 1.00 1.68; O 1.32 -2.31 0.04; O 1.26 2.47 0.86; O 1.37 -0.35 -2.55; O -1.44 -0.63 -2.45; O -2.12 2.08 0.66; O 1.01 0.02 2.93; O -3.00 -1.11 0.11; O -0.31 2.65 -1.85; In 2.15 -1.49 1.98; In 2.78 -1.22 -1.28; Zn 2.91 1.40 0.71; O -1.80 -0.52 2.79; Zn -3.35 0.75 -0.10; O 3.36 -0.45 0.51"}, "cell's_gap_eV": {"r²SCAN": 1.2, "HSE06": 2.21, "DD-PBE0": 3.0, "HISS": 3.12, "HSE06, relaxed": 2.32}, "calculated_static_permittivity_in_the_correction": 13.9, "charges": [{"charge": "+2", "starting_structures": "22, of which 22 went to another place or bonding", "has_settled_at_another_O_site": {"its_metals_(and_how_many_O_each_has)": "Zn at 1.97 Å (4 O), Ga at 2.05 Å (5 O), In at 2.16 Å (6 O), In at 2.27 Å (7 O)", "Bader_charge_e": -1.32, "electron's_potential_energy_over_the_mean_at_O_eV": 0.4}, "from_the_chosen_site_Å": 3.04, "film's_change": {"furthest_move": "O by 2.23 Å", "move_over_0.5_Å": "4 O and 1 Zn", "bonds_broken": "2 In–O, 2 Ga–O and 1 Zn–O", "bonds_made": "3 In–O and 2 Zn–O"}, "atoms_within_3.5_Å_xyz": "Zn -1.09 -1.49 -0.92; O 1.08 -1.76 -0.77; O 1.17 0.52 1.88; O -0.04 2.28 -0.55; In 1.79 -1.21 1.02; O -1.05 -0.04 -2.20; Ga 0.13 1.34 -2.12; In -0.29 1.90 1.84; O -2.82 -0.62 -0.26; O -1.82 0.37 2.62; O 1.82 0.65 -2.58; Zn 1.69 -1.26 -2.54; O 0.34 -2.53 2.10; O 3.42 0.03 0.19; In -3.17 0.99 1.04", "formation_energy_eV": {"r²SCAN": 1.51, "HSE06": 1.62, "DD-PBE0": 2.32, "HISS": 2.53, "HSE06, relaxed": 1.67}, "of_which_the_images'_correction_in_r²SCAN_eV": 0.34}, {"charge": "+1", "starting_structures": "5, of which 5 gave electrons to the conduction band", "no_form": "r²SCAN found none here, and the hybrids weren't tried."}, {"charge": "0", "starting_structures": "28, of which 6 gave electrons to the conduction band", "trapped_electrons": {"of_the_highest_filled_level": "In with 4 O has 18% (and gains 0.61 e), In with 5 O has 10% (and gains 0.31 e)", "closest_of_those_metals": "In–In at 2.97 Å, against 3.44 in the perfect film"}, "film's_change": {"furthest_move": "O by 1.11 Å", "move_over_0.5_Å": "2 O and 1 Zn", "bonds_broken": "1 In–O, 1 Ga–O and 1 Zn–O", "bonds_made": "1 In–O and 2 Zn–O"}, "atoms_within_3.5_Å_xyz": "In -0.45 0.75 1.44; Zn -0.41 0.77 -1.62; In -0.86 -1.70 -0.19; O -1.57 1.52 -0.14; O 1.30 2.18 0.77; O 1.24 -0.16 -2.36; O 1.34 -2.33 0.03; O -1.52 -0.56 -2.54; O 1.02 -0.04 2.86; O -3.08 -1.17 0.10; In 2.19 -1.56 1.94; O -1.84 -0.55 2.74; Zn 3.06 1.23 0.58; O -0.24 2.70 -2.01; Zn -3.34 0.68 -0.37; In 2.72 -1.44 -1.55", "trapped_electrons'_Kohn–Sham_level_eV": {"r²SCAN": -0.05, "HSE06": -0.44, "DD-PBE0": -1.12, "HISS": -0.77, "HSE06, relaxed": -0.71}, "formation_energy_eV": {"r²SCAN": 2.85, "HSE06": 2.68, "DD-PBE0": 2.73, "HISS": 3.17, "HSE06, relaxed": 2.66}}], "level_(+2/0)_from_the_conduction_edge_eV": {"r²SCAN": 0.67, "HSE06": 0.53, "DD-PBE0": 0.21, "HISS": 0.32, "HSE06, relaxed": 0.49}, "stable_charge_at_the_conduction_edge,_before_any_hop": {"r²SCAN": "+2", "HSE06": "+2", "DD-PBE0": "+2", "HISS": "+2", "HSE06, relaxed": "+2"}, "those_methods_agree_on_it": true, "notes": ["At charge +2, the film doesn't go back once the defect is undone, but in r²SCAN stays 0.06 eV over where it began.", "At charge 0, in r²SCAN, the highest filled level lies over the conduction edge or within 0.3 eV of it, so in a larger cell the band may take its electrons.", "At charge 0, r²SCAN's search found a way under 0.2 eV high on which it gives electrons to the conduction band.", "At charge 0, the film doesn't go back once the defect is undone, but in r²SCAN stays 0.06 eV over where it began."], "note_on_the_runs": "A run of rough relaxations has up to four, with the time of all and the steps of the longest.", "run_times": ["rough r²SCAN relaxations of a search, in our DFT code, 33 runs (167 to 168 atoms): 49 to 757 s each on 8 vCPUs (AMD EPYC, Intel Xeon).", "relaxations with a learned potential, and not DFT (167 atoms): 6 s on one shared H100.", "r²SCAN relaxation and single point, in our DFT code, 4 runs (167 to 168 atoms): 231 to 291 s each on 8 vCPUs (AMD EPYC).", "single points in HSE06, DD-PBE0, HISS, with the search for lower states, in our DFT code, 3 runs (167 to 168 atoms): 39 to 41 s each on one H200.", "HSE06 relaxation and single point, in our DFT code, 3 runs (167 to 168 atoms): 21 to 25 s each on one H200.", "rough r²SCAN relaxations of a search, in our DFT code, 2 runs (167 atoms): 518 to 905 s each on 4 vCPUs (AMD EPYC, Intel Xeon).", "the molecule O₂ in each method, in our DFT code (2 atoms): 46 s on one H200.", "r²SCAN force constants by finite differences, in our DFT code (168 atoms): 251 s on 8 vCPUs (AMD EPYC).", "r²SCAN relaxation and single point, in our DFT code (168 atoms): 18 s on one H200.", "single points in r²SCAN, HSE06, DD-PBE0, HISS, with the search for lower states, in our DFT code (168 atoms): 128 s on one H200.", "single points in HSE06, with the search for lower states, in our DFT code (168 atoms): 41 s on one H200."]}